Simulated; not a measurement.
{"formula": "KAl3(SO4)2(OH)6", "space_group": "R-3m", "property": "the bulk modulus, at the volume where the RPA's energy is least", "method": {"name": "the RPA on the bulk modulus, starting from the crystal as relaxed in r²SCAN", "program": "VASP 6.6.1; our DFT code", "by_quantity": ["bulk modulus: RPA; Reuss's bound; only a stand-in for this quantity"], "in_general": "Exact exchange plus correlation in the random-phase approximation (RPA), on r²SCAN's orbitals (usually PBEsol's with Na), at five volumes, without vibrations. The ground state's method gives the curve's shape. Against measurements listed by Goldzak et al. (2022) and Levämäki et al. (2014), it missed on average by 2% for seven simple insulators, 4% for ten nonmagnetic transition metals and 7% for five soft metals. r²SCAN missed by 3, 8 and 6%. VASP gives the exchange and correlation energies, or our DFT code for a soft metal, and the other repeats them only in a separate check. Our own scripts choose the cells, combine and extrapolate the runs, and fit the curve.", "caveats": ["The error is judged from the energies' scatter and their changes with the settings, and from the error of the volume, on which a modulus depends steeply. It leaves out the RPA's own error."]}, "notes": ["VASP calculated the energy by the RPA, with exact exchange, on r²SCAN's orbitals, at 7.67, 8.47, 9.36, 10.35 and 11.44 Å³ per atom. The cell's shape changes as it does under a slight pressure in r²SCAN. At each volume, r²SCAN relaxed the atoms.", "The exact exchange has a correction for the frozen outer core of Al, from separate runs with and without those shells in the valence.", "The error is judged from the energies' scatter and their changes with the settings, and from the error of the volume, on which a modulus depends steeply. It leaves out the RPA's own error. The calculations went as far as 16 k-points, with reduced cutoffs on the finest mesh."], "structure": {"cell": {"a": 6.993, "c": 17.244}, "sites": [["K", "3a", 0, 0, 0], ["Al", "9d", 0.5, 0, 0.5], ["H", "18h", 0.1372, 0.8628, 0.5537], ["S", "6c", 0, 0, 0.3035], ["O", "6c", 0, 0, 0.388], ["O", "18h", 0.1153, 0.8847, 0.726], ["O", "18h", 0.1261, 0.8739, 0.1403]], "relaxed_in": "r²SCAN", "starting_structure": "a measured one from the Crystallography Open Database"}, "values": {"bulk_modulus_by_the_RPA_in_GPa": "55 (Reuss's bound; only a stand-in for this quantity)"}, "notes_on_the_results": {"notes": ["Bulk modulus by the RPA: 55 ± 5 GPa, at zero pressure and without vibrations. That is at 9.38 Å³ per atom, where its energy is least.", "From the same cells r²SCAN gives 55 GPa, at its own 9.36 Å³ per atom.", "Both methods' values here are for a cell whose shape is free, which is Reuss's bound. This crystal yields unevenly, so in r²SCAN Hill's mean, which a ground state's stiffness gives, is about 16% higher. That difference comes from the definition, and not from the method.", "At those volumes the RPA's energy lies 96, 22, 0, 13 and 42 meV per atom above the lowest of them, and r²SCAN's figures are 93, 19, 0, 13 and 42.", "r²SCAN's curve is scaled and tilted to fit the RPA's energies, which scatter about it by 0.8 meV per atom. The symmetry is kept, so nothing here tests whether the crystal is stable."], "on_the_method": {"uncertainty_of_the_calculation": {"bulk modulus": "4.9 GPa"}}}, "run_times": {"this_calculation": ["Our DFT code, r²SCAN relaxation in a fixed cell, 7 runs (26 atoms, 196 k-points): from 10 s (6 steps) to 17 s (7 steps) on 16 vCPUs (AMD EPYC), summing to 86 s."]}}